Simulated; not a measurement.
{"material": "P6/mmm ZrB₂(10-11) on Fm-3m Au(100)", "family": "joints between two conductors", "design": {"substrate": "Au", "film": "ZrB2", "fit": 1}, "method": "One abrupt interface between two stoichiometric slabs in vacuum, at 0 K, with the film strained to the substrate. Indices are on the axes of each space group's standard setting. Each crystal was relaxed beforehand in r²SCAN+rVV10 in VASP. The learned potential PET-MAD ranked its faces and endings, and with D3 chose the arrangement, and but for magnetic metals and some other magnets set the film's thinning and inner displacements and each slab's far face, which DFT holds as they are. r²SCAN+rVV10 in our DFT code (PAW, 480 eV, dipole correction) relaxed up to 6 Å on each side of the interface, and the same atoms of each slab alone, for up to three pairs of endings. The values are those of the pair with the highest work of separation less the cost of its two cuts, which is the potential's less what the bare slabs gain in DFT.", "check_against_measurements": {"summary": "The works were compared with published values for 30 pairs. The 6 pairs of solid elements, whose values rest on estimated surface energies, were 0.27 J/m² off (root mean square), but the 24 of a metal on a carbide, nitride or boride, mostly measured as liquid drops and then raised by 28% (the median by which the solid metals' calculated surface energies exceed their liquids' measured surface tensions), were 1.3 J/m² too high on average, and their differences hardly beat predicting none (1.15 against 1.26 J/m²). The work functions of 41 faces, nearly all of elements, were 0.31 eV off, and 0.11 eV too low on average. Works between other compounds, and the distance, are unchecked. About a fifth of the library was added after this comparison: most of its magnets, ordered alloys and semimetals, every crystal of over 24 atoms, and those with Pr, Nd or a noble gas.", "properties": {"work of separation": {"bar": "missed, with an error in a change of 1.18 J/m², against a bar of 0.45 and 1.44 for predicting no change", "least_change_taken_as_resolved": "1.45 J/m²"}, "contact potential": {"bar": "missed, with an error in a change of 0.41 eV, against a bar of 0.30 and 0.82 for predicting no change", "least_change_taken_as_resolved": "0.45 eV"}}}, "warnings": ["Nothing tests how far the two crystals would react in time, or whether this interface could be grown. Other faces, endings or oxygen contents can give very different values."], "substrate": {"formula": "Au", "space_group": "Fm-3m", "lattice_lengths_A": [4.112, 4.112, 4.112], "face": "(100)", "cells_in_the_ending": 1, "outer_planes_before_relaxing": "Au, Au at 2.1 Å", "bare_work_function_eV": 5.19}, "film": {"formula": "ZrB2", "space_group": "P6/mmm", "lattice_lengths_A": [3.165, 3.165, 3.547], "face": "(10-11)", "cells_in_the_ending": 1, "outer_planes_before_relaxing": "B, Zr at 0.4 Å, B at 0.7 Å, B at 2.2 Å", "on_the_relaxed_bare_face": "each element's outermost atom lies at a depth of 0.0 Å for B and 0.2 Å for Zr", "note": "The lattice lengths are the unstrained crystal's, and the bare levels the strained film's.", "bare_work_function_eV": 4.21}, "fit": "3 cells of ZrB₂(10-11) on 5 of Au(100), with [01-1-1] along [01-3], in 42.3 Å² and 84 atoms; the film is strained by +2.5% and −3.2% in the plane and +0.2% along its normal", "values": {"work_of_separation_J_per_m2": 3.03, "shortest_distance_across_A": 2.15, "contact_potential_eV": -0.97}, "standard_errors": {}, "definitions": {"work_of_separation_J_per_m2": "The energy to part the interface into two relaxed slabs, with the film still strained.", "shortest_distance_across_A": "The shortest distance between an atom of the substrate and one of the film.", "contact_potential_eV": "The film's work function less the substrate's, on the bare faces that join."}, "search": ["the learned potential PET-MAD, with D3's dispersion, relaxed 32 placings, and has a work of separation of 3.33 J/m² for this one", "ZrB₂ ends, before relaxing and in one cell of its face, in B, Zr at 0.4 Å, B at 0.7 Å, B at 2.2 Å"], "other_endings": [], "bonding": "shortest distance across 2.15 Å (B–Au, the film's atom first); contacts within 1.17 times their covalent radii and 0.7 Å of both atoms' shortest: B–Au 7.1 per nm² at 2.15–2.30 Å, Zr–Au 14.2 per nm² at 2.84–3.33 Å", "structure": {"cell_A": [[2.907, 5.815, 0.0], [-5.815, 2.907, 0.0], [0.0, 0.0, 38.4]], "symbols": "Au Au Au Au Au Au Au Au Au Au Au Au Au Au Au Au Au Au Au Au Au Au Au Au Au Au Au Au Au Au B Zr B B Zr B B Zr B B Zr B B Zr B B Zr B B Zr B B Zr B B Zr B B Zr B B Zr B B Zr B B Zr B B Zr B B Zr B B Zr B B Zr B B Zr B", "substrate_atoms": 30, "positions_from_the_learned_potential_A": [[-1.45, 4.35, 7.33], [-2.91, 2.9, 9.37], [-1.45, 4.36, 11.44], [-2.89, 2.91, 13.5], [-1.45, 4.4, 15.64], [-2.99, 2.96, 17.72], [-1.45, 7.26, 7.33], [-2.91, 5.81, 9.37], [-1.45, 7.27, 11.44], [-2.89, 5.82, 13.5], [-1.44, 7.25, 15.6], [-2.91, 5.83, 17.72], [-4.36, 4.35, 7.33], [-2.91, 8.71, 9.37], [-4.35, 4.36, 11.44], [-5.81, 2.91, 13.49], [-4.33, 4.35, 15.5], [-2.93, 8.66, 17.6], [1.46, 4.35, 7.33], [0.0, 2.9, 9.37], [1.46, 4.36, 11.44], [-0.0, 2.92, 13.5], [1.45, 4.37, 15.52], [0.03, 2.81, 17.54], [-1.45, 1.45, 7.33], [0.0, 5.81, 9.37], [-1.45, 1.46, 11.44], [-0.0, 5.82, 13.5], [-1.48, 1.48, 15.55], [0.09, 5.83, 17.74], [-2.76, 3.29, 31.07], [-1.39, 5.36, 30.83], [-3.83, 4.55, 30.59], [-4.94, 4.18, 29.04], [-2.55, 3.36, 28.65], [-1.12, 5.46, 28.34], [-2.18, 5.1, 26.86], [-4.63, 4.28, 26.51], [-2.21, 3.48, 26.16], [-3.3, 3.11, 24.7], [-1.85, 5.21, 24.35], [-4.3, 4.39, 23.99], [-0.52, 4.04, 22.52], [-2.97, 3.22, 22.2], [-1.54, 5.32, 21.83], [-2.63, 4.95, 20.41], [-0.29, 4.14, 20.0], [-2.65, 3.32, 19.82], [-3.73, 6.2, 31.07], [-2.36, 8.27, 30.83], [1.02, 4.55, 30.59], [-0.1, 4.18, 29.04], [-3.52, 6.27, 28.65], [-4.99, 2.55, 28.34], [-3.15, 8.01, 26.86], [0.21, 4.28, 26.51], [-3.18, 6.38, 26.16], [1.54, 3.11, 24.7], [-2.83, 8.12, 24.35], [0.54, 4.39, 23.99], [-1.5, 6.95, 22.51], [-3.94, 6.13, 22.2], [-2.52, 8.23, 21.81], [2.2, 4.96, 20.37], [-1.24, 7.07, 19.96], [-3.62, 6.25, 19.79], [1.12, 6.2, 31.07], [-0.43, 2.46, 30.83], [-2.86, 1.64, 30.59], [-1.07, 7.09, 29.04], [1.33, 6.27, 28.65], [-0.15, 2.55, 28.34], [-1.21, 2.19, 26.86], [-0.76, 7.19, 26.51], [1.67, 6.38, 26.16], [0.57, 6.02, 24.7], [-0.89, 2.3, 24.35], [-0.43, 7.3, 23.98], [0.45, 1.13, 22.52], [0.9, 6.13, 22.19], [-0.57, 2.4, 21.82], [-1.65, 2.03, 20.38], [-5.05, 4.16, 19.96], [1.22, 6.23, 19.71]], "relaxed_positions_A": [[-1.45, 4.35, 7.33], [-2.91, 2.9, 9.37], [-1.45, 4.36, 11.44], [-2.88, 2.9, 13.49], [-1.44, 4.38, 15.64], [-2.99, 3.0, 17.68], [-1.45, 7.26, 7.33], [-2.91, 5.81, 9.37], [-1.45, 7.27, 11.44], [-2.89, 5.81, 13.49], [-1.45, 7.24, 15.58], [-2.92, 5.85, 17.69], [-4.36, 4.35, 7.33], [-2.91, 8.71, 9.37], [-4.35, 4.36, 11.44], [-5.81, 2.91, 13.47], [-4.33, 4.33, 15.47], [-2.93, 8.66, 17.57], [1.46, 4.35, 7.33], [0.0, 2.9, 9.37], [1.46, 4.36, 11.44], [0.0, 2.92, 13.48], [1.45, 4.37, 15.49], [0.06, 2.81, 17.51], [-1.45, 1.45, 7.33], [0.0, 5.81, 9.37], [-1.45, 1.46, 11.44], [-0.01, 5.82, 13.49], [-1.48, 1.47, 15.55], [0.06, 5.85, 17.71], [-2.73, 3.31, 31.06], [-1.37, 5.38, 30.82], [-3.8, 4.57, 30.58], [-4.92, 4.2, 29.03], [-2.52, 3.38, 28.65], [-1.09, 5.48, 28.34], [-2.15, 5.12, 26.86], [-4.61, 4.3, 26.5], [-2.18, 3.5, 26.15], [-3.28, 3.13, 24.69], [-1.84, 5.23, 24.34], [-4.29, 4.41, 23.98], [-0.52, 4.05, 22.5], [-2.97, 3.23, 22.19], [-1.54, 5.33, 21.8], [-2.64, 4.95, 20.39], [-0.27, 4.14, 20.0], [-2.66, 3.33, 19.78], [-3.7, 6.22, 31.06], [-2.34, 8.29, 30.82], [1.04, 4.57, 30.58], [-0.07, 4.2, 29.03], [-3.49, 6.29, 28.65], [-4.96, 2.57, 28.34], [-3.12, 8.03, 26.86], [0.24, 4.3, 26.5], [-3.15, 6.4, 26.15], [1.57, 3.13, 24.69], [-2.81, 8.13, 24.34], [0.55, 4.41, 23.98], [-1.49, 6.96, 22.49], [-3.94, 6.14, 22.17], [-2.52, 8.24, 21.79], [2.2, 4.97, 20.34], [-1.24, 7.07, 19.96], [-3.63, 6.25, 19.74], [1.14, 6.22, 31.06], [-0.4, 2.47, 30.82], [-2.83, 1.66, 30.58], [-1.04, 7.11, 29.03], [1.36, 6.29, 28.65], [-0.12, 2.57, 28.34], [-1.18, 2.21, 26.86], [-0.73, 7.21, 26.5], [1.69, 6.4, 26.15], [0.6, 6.04, 24.69], [-0.87, 2.31, 24.34], [-0.42, 7.31, 23.98], [0.45, 1.14, 22.5], [0.9, 6.14, 22.16], [-0.58, 2.41, 21.8], [-1.66, 2.04, 20.36], [-5.07, 4.17, 19.97], [1.21, 6.24, 19.66]], "largest_force_eV_per_A": 0.015}, "run_times": ["structure search with the learned potential PET-MAD and D3 (84 atoms): 117 s on 16 vCPUs (AMD EPYC).", "r²SCAN+rVV10 relaxation of a slab in our DFT code, 3 runs (30 to 84 atoms): 71 to 232 s each on 16 vCPUs (AMD EPYC, Intel Xeon).", "r²SCAN+rVV10 single point of a slab in our DFT code, 3 runs (30 to 84 atoms): 39 to 202 s each on 16 vCPUs (AMD EPYC, Intel Xeon)."]}